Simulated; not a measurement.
{"formula": "EuTe", "space_group": "Fm-3m", "property": "sound speeds, the Debye temperature, and rough estimates of the thermal conductivity", "method": {"name": "Christoffel's equation for sound, starting from the crystal as relaxed in optB86b-vdW", "program": "VASP 6.6.1", "run_in": "optB86b-vdW", "by_quantity": ["Debye temperature, longitudinal speed of sound, transverse speed of sound: optB86b-vdW, from the elastic constants"], "in_general": "The elastic constants, from strained cells in the ground state's own method, give the speeds and the Debye temperature. Cahill's model gives the conductivity of a glass, and Slack's formula a rough one for the crystal, with no scattering calculated and the anharmonicity guessed from Poisson's ratio. In our test on 51 measured crystals, with r²SCAN's elastic constants, Slack's was typically off by a factor of 2.6, either way. The ground state's own program gives the stresses. Our own scripts fit the elastic constants to them, and apply the published formulas.", "caveats": ["The ground state's runs didn't search the filling of the open d or f shell, so a state of lower energy, perhaps with a gap, may have been missed."]}, "values": {"longitudinal_sound_speed_of_a_polycrystal_in_km/s": 3.23, "shear_sound_speed_of_a_polycrystal_in_km/s": 1.93, "Debye_mean_of_the_sound_speeds_in_km/s": 2.05, "highest_sound_speed_in_any_direction_in_km/s": 3.92, "lowest_sound_speed_in_any_direction_in_km/s": 1.5, "acoustic_impedance_of_a_polycrystal_in_MRayl": 22.3, "Debye_temperature_from_the_elastic_constants_in_K": 189, "least_lattice_thermal_conductivity_at_300_K_by_Cahill's_model_in_W/(m_K)": 0.37, "lattice_thermal_conductivity_at_300_K_by_Slack's_formula_in_W/(m_K)": null}, "structure": {"cell": {"a": 6.455}, "sites": [["Eu", "4a", 0, 0, 0], ["Te", "4b", 0.5, 0.5, 0.5]], "relaxed_in": "optB86b-vdW", "starting_structure": "a measured one from the Crystallography Open Database"}, "notes_on_the_results": {"notes": ["Sound, from the elastic constants by VASP's optB86b-vdW: in a polycrystal 3.23 km/s lengthwise and 1.93 in shear, from a bulk modulus of 37.8 GPa, a shear modulus of 25.6 GPa and a density of 6.90 g/cm³. Its acoustic impedance is 22.3 MRayl.", "The three waves' speeds in km/s are 3.92, 1.50 and 1.50 along a. Over all directions they range from 1.50 to 3.92.", "Debye temperature: 189 K, from a mean speed of 2.05 km/s, which is over the single crystal's directions and weights the slowest waves most.", "Cahill's model gives 0.37 W/(m K) at 300 K for the conductivity that its lattice would have as a glass, which is roughly the least that it could have.", "In optB86b-vdW it is a metal, whose electrons carry and scatter heat, so Slack's estimate is left out."]}, "run_times": {"this_calculation": ["The learned potential PET-OMat, finite-difference Hessian to precondition DFT's relaxation, 3 runs (2 atoms): 1 s each on 4 vCPUs (AMD EPYC), summing to 3 s.", "VASP, optB86b-vdW relaxation in a fixed cell for the elastic constants, 3 runs (2 atoms, 18×18×18 k-mesh, spin-polarised, 1 step): 2.8 to 6.4 min each on 16 vCPUs, summing to 15 min.", "Together these used 4.1 vCPU-hours."]}}